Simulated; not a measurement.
{"series": "Permittivity and gap: anatase TiO₂ with n times 1 Sr for Ti and 2 F for O, in the lowest arrangement found, stress-free", "what_changes": "the share", "about": "These values are gathered from the members' own records, and the series may have further members that aren't given here. A pair of members is compared in the methods that have both. The methods disagree on it if two put it in opposite orders, each by more than any stated margin, and it's otherwise too close to tell if one is within that margin. Signs are counted likewise. A percentage is null where the mean size is within the margin. Agreement between methods doesn't show that they're right.", "quantities": [{"quantity": "1000 over the mean static permittivity", "methods_and_checks": [{"for": ["n = 0"], "about": "DFT in VASP at 0 K, in small ordered cells, from structures that the learned potential PET-MAD proposed. Each functional has its own relaxations. A ferroelectric cell's permittivity is that of one frozen domain. So a dopant or strain that makes it more polar can lower it here, and yet raise it at room temperature, by bringing the Curie point nearer. No such permittivity has a check against measurements. Of the checks against measurements that bear on such cells, r²SCAN+rVV10 passed 1 and missed 2, as the members' records say."}, {"for": ["n = 1 in 16 formula units, Ti₁₅SrO₃₀F₂", "n = 1 in 8 formula units, Ti₇SrO₁₄F₂"], "about": "DFT in VASP at 0 K, in small ordered cells, from structures that the learned potential PET-MAD proposed. Each functional has its own relaxations. A ferroelectric cell's permittivity is that of one frozen domain. So a dopant or strain that makes it more polar can lower it here, and yet raise it at room temperature, by bringing the Curie point nearer. No such permittivity has a check against measurements. Of the checks against measurements that bear on such cells, r²SCAN+rVV10 passed 1 and missed 3, as the members' records say. It missed the check of changes with doping and alloying. A doped cell is one arrangement in one shape of cell, either of which can decide the sign of a change."}], "members": [{"member": "n = 0", "r²SCAN+rVV10": 21.0, "PBEsol": 19.3, "LDA": 22.4}, {"member": "n = 1 in 16 formula units, Ti₁₅SrO₃₀F₂", "r²SCAN+rVV10": 24.7, "PBEsol": 23.0, "LDA": 27.0}, {"member": "n = 1 in 8 formula units, Ti₇SrO₁₄F₂", "r²SCAN+rVV10": 26.6, "PBEsol": 25.0, "LDA": 29.9}], "agreement": {"margin": 0.4, "all methods": {"on_each_member's_sign": {"agree": 3, "disagree": 0}, "on_each_pair's_order": {"agree": 3, "disagree": 0}}, "PBEsol against r²SCAN+rVV10": {"on_each_member's_sign": {"agree": 3, "disagree": 0}, "on_each_pair's_order": {"agree": 3, "disagree": 0}, "mean_difference": -1.67, "mean_absolute_difference_as_percent_of_the_mean_size": 6.9, "mean_absolute_difference_in_changes_between_members_as_percent_of_their_mean_size": 1.8}, "LDA against r²SCAN+rVV10": {"on_each_member's_sign": {"agree": 3, "disagree": 0}, "on_each_pair's_order": {"agree": 3, "disagree": 0}, "mean_difference": 2.33, "mean_absolute_difference_as_percent_of_the_mean_size": 9.7, "mean_absolute_difference_in_changes_between_members_as_percent_of_their_mean_size": 33.9}}}, {"quantity": "the permittivity between fields of ±1 MV/cm along the most polarisable axis", "methods_and_checks": [{"for": ["n = 0"], "about": "DFT in VASP at 0 K, in small ordered cells, from structures that the learned potential PET-MAD proposed. Each functional has its own relaxations. Of the checks against measurements that bear on such cells, r²SCAN+rVV10 passed none and missed 1, as the members' records say."}, {"for": ["n = 1 in 16 formula units, Ti₁₅SrO₃₀F₂", "n = 1 in 8 formula units, Ti₇SrO₁₄F₂"], "about": "DFT in VASP at 0 K, in small ordered cells, from structures that the learned potential PET-MAD proposed. Each functional has its own relaxations. Of the checks against measurements that bear on such cells, r²SCAN+rVV10 passed none and missed 1, as the members' records say. A doped cell is one arrangement in one shape of cell, either of which can decide the sign of a change."}], "members": [{"member": "n = 0", "r²SCAN+rVV10": 57.3, "PBEsol": 62.6, "LDA": 53.1}, {"member": "n = 1 in 16 formula units, Ti₁₅SrO₃₀F₂", "r²SCAN+rVV10": 48.0, "PBEsol": 51.6, "LDA": 43.1}, {"member": "n = 1 in 8 formula units, Ti₇SrO₁₄F₂", "r²SCAN+rVV10": 45.2, "PBEsol": 47.5, "LDA": 39.0}], "agreement": {"margin": 1.6, "all methods": {"on_each_member's_sign": {"agree": 3, "disagree": 0}, "on_each_pair's_order": {"agree": 3, "disagree": 0}}, "PBEsol against r²SCAN+rVV10": {"on_each_member's_sign": {"agree": 3, "disagree": 0}, "on_each_pair's_order": {"agree": 3, "disagree": 0}, "mean_difference": 3.73, "mean_absolute_difference_as_percent_of_the_mean_size": 7.4, "mean_absolute_difference_in_changes_between_members_as_percent_of_their_mean_size": 24.8}, "LDA against r²SCAN+rVV10": {"on_each_member's_sign": {"agree": 3, "disagree": 0}, "on_each_pair's_order": {"agree": 3, "disagree": 0}, "mean_difference": -5.1, "mean_absolute_difference_as_percent_of_the_mean_size": 10.2, "mean_absolute_difference_in_changes_between_members_as_percent_of_their_mean_size": 16.5}}}, {"quantity": "the gap, in eV", "methods_and_checks": [{"for": ["n = 0"], "about": "DFT in VASP at 0 K, in small ordered cells, from structures that the learned potential PET-MAD proposed. Each functional has its own relaxations, but for the hybrids and any G₀W₀, which are on the r²SCAN+rVV10 structures. Of the checks against measurements that bear on such cells, HSE06 passed 1 and missed none, as the members' records say."}, {"for": ["n = 1 in 16 formula units, Ti₁₅SrO₃₀F₂", "n = 1 in 8 formula units, Ti₇SrO₁₄F₂"], "about": "DFT in VASP at 0 K, in small ordered cells, from structures that the learned potential PET-MAD proposed. Each functional has its own relaxations, but for the hybrids and any G₀W₀, which are on the r²SCAN+rVV10 structures. Of the checks against measurements that bear on such cells, HSE06 passed 1 and missed none, as the members' records say. A doped cell is one arrangement in one shape of cell, either of which can decide the sign of a change."}], "members": [{"member": "n = 0", "r²SCAN+rVV10": 2.55, "PBEsol": 2.14, "LDA": 2.11, "HSE06": 3.69, "dielectric-dependent hybrid": 3.5, "G₀W₀": 3.91}, {"member": "n = 1 in 16 formula units, Ti₁₅SrO₃₀F₂", "r²SCAN+rVV10": 2.53, "PBEsol": 2.14, "LDA": 2.12, "HSE06": 3.7, "dielectric-dependent hybrid": 3.64}, {"member": "n = 1 in 8 formula units, Ti₇SrO₁₄F₂", "r²SCAN+rVV10": 2.45, "PBEsol": 2.06, "LDA": 2.04, "HSE06": 3.63, "dielectric-dependent hybrid": 3.74}], "agreement": {"margin": 0.02, "all methods": {"on_each_member's_sign": {"agree": 3, "disagree": 0}, "on_each_pair's_order": {"agree": 0, "disagree": 2, "too_close_to_tell": 1}}, "PBEsol against r²SCAN+rVV10": {"on_each_member's_sign": {"agree": 3, "disagree": 0}, "on_each_pair's_order": {"agree": 2, "disagree": 0, "too_close_to_tell": 1}, "mean_difference": -0.397, "mean_absolute_difference_as_percent_of_the_mean_size": 15.8, "mean_absolute_difference_in_changes_between_members_as_percent_of_their_mean_size": 20.0}, "LDA against r²SCAN+rVV10": {"on_each_member's_sign": {"agree": 3, "disagree": 0}, "on_each_pair's_order": {"agree": 2, "disagree": 0, "too_close_to_tell": 1}, "mean_difference": -0.42, "mean_absolute_difference_as_percent_of_the_mean_size": 16.7, "mean_absolute_difference_in_changes_between_members_as_percent_of_their_mean_size": 30.0}, "HSE06 against r²SCAN+rVV10": {"on_each_member's_sign": {"agree": 3, "disagree": 0}, "on_each_pair's_order": {"agree": 2, "disagree": 0, "too_close_to_tell": 1}, "mean_difference": 1.16, "mean_absolute_difference_as_percent_of_the_mean_size": 46.3, "mean_absolute_difference_in_changes_between_members_as_percent_of_their_mean_size": 40.0}, "dielectric-dependent hybrid against r²SCAN+rVV10": {"on_each_member's_sign": {"agree": 3, "disagree": 0}, "on_each_pair's_order": {"agree": 0, "disagree": 2, "too_close_to_tell": 1}, "mean_difference": 1.12, "mean_absolute_difference_as_percent_of_the_mean_size": 44.5, "mean_absolute_difference_in_changes_between_members_as_percent_of_their_mean_size": 340.0}}}]}